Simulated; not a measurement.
{"fragment": "MeCpH", "formula": "C6H8", "abbreviations": {"MeCpH": "1-methylcyclopentadiene, C6H8"}, "face": "Al₃Sc(111)", "about": "Part of a network of reactions for the thermal atomic layer deposition of Al3Sc on itself. The slab was cut from the crystal at rev-vdW-DF2's lattice (a = 4.094 Å), and is 7.3 Å thick, with its lowest 50% of atoms held and Al and Sc outermost. In rev-vdW-DF2 it had the lowest surface energy of 9 endings of 5 low-index faces that aren't polar, each in its smallest cell, at chemical potentials midway between those of the film's equilibria with its two neighbouring solids. In rev-vdW-DF2's tests of this slab with Cl, CO and an adatom, a finer k-mesh than the energies' moved an energy of adsorption by up to 0.03 eV (2.3%), a wider cell (where the site was the same) by 0.04 eV (2.8%), and more held layers by 0.11 eV (7.6%), where the percentages are of those energies' mean size.", "method": "Plane-wave PAW DFT. rev-vdW-DF2 made the structures and vibrations, from starts that learned potentials proposed, and r²SCAN+rVV10, optB88-vdW and RPBE are single points on those structures. optB88-vdW is close kin to rev-vdW-DF2, so their agreement shows little, and RPBE has no dispersion, so it binds large fragments too weakly. A star marks what is adsorbed. Each fragment is alone in its cell on a clean face, where a film that grows is crowded and rough. Energies are electronic, with no zero-point energy unless they say so. The slab is Al48Sc16, with its lowest 32 atoms held, in a cell of 1.16 nm² by 25 Å, with a dipole correction. Its k-mesh is 2×2 shifted for structures and 3×3 shifted for energies, which are extrapolated from a Gaussian smearing of 0.2 eV. Each energy had a search for lower electronic states. rev-vdW-DF2's also tested for a magnet, and the other methods have spin only where it found one. Free molecules and solids were relaxed in rev-vdW-DF2 too, in cells and meshes of their own, and each method has one cutoff for them and the slab. Atoms count as bonded within 1.22 times the sum of their covalent radii plus 0.1 Å, and hollows of different stacking aren't told apart. Wavenumbers are with the slab held still, so by the reduced mass the stretch of a bond to one of its atoms is too low, by up to about half where that atom is much the lighter.", "search": "The learned potential PET-MAD relaxed 112 starts, which were made by docking it at random sites. It then tried 96 changes to the lowest. Another learned potential relaxed 144 more starts. DFT relaxed 5 of the proposed structures.", "known_errors": ["Against 9 binding energies of H, O and small molecules on Ru, Rh and Ir, derived from measurements, the mean absolute error was 0.33 eV (29% of the mean size) in rev-vdW-DF2, 0.49 (43%) in r²SCAN+rVV10, 0.33 (29%) in optB88-vdW and 0.29 (25%) in RPBE. In rev-vdW-DF2, all of them were too strong. RPBE's error is mostly that of NH₃ and two alkanes, which it binds too weakly or not at all. In rev-vdW-DF2, 7 differences between them of over 0.2 eV (0.61 on average) were 25% off, and 100% had the right sign. So rev-vdW-DF2 missed our pass mark (0.2 eV and 25%, with differences under 50% off and 85% right in sign). Trends between faces are barely tested. No measured case had a halogen, a precursor or a large ligand, or was on Mo or a compound.", "A random 75 early fragments were searched again, about three times as hard and from another seed. In rev-vdW-DF2 that found a state over 0.1 eV lower (3% of a mean formation energy) in 6 of them, by at most 0.8 eV. The larger ones among them had had about 50 to 65 starts on PET-MAD, where later ones have 112."], "first_starts_that_became_something_else_on_PET-MAD": {"[CH3][C]12[CH][CH][CH]1[CH2]2*": 1}, "adsorption_energy_eV": {"reaction": "MeCpH(g) → MeCpH*", "rev-vdW-DF2": -1.25, "r²SCAN+rVV10": -1.34, "optB88-vdW": -1.24, "RPBE": -0.01, "range": "1.33 eV, 139% of their mean size (0.10 eV without RPBE)", "signs": "too near zero to tell"}, "formation_energy_eV": {"reaction": "6 CH4(g) → MeCpH* + 8 H2(g)", "rev-vdW-DF2": 5.22, "r²SCAN+rVV10": 5.97, "optB88-vdW": 5.2, "RPBE": 7.12, "range": "1.92 eV, 33% of their mean size (0.77 eV without RPBE)", "signs": "agree"}, "desorption": {"about": "Whole, by detailed balance with an ideal gas, assuming that every collision sticks with no barrier, on 15 sites a nm². It may react sooner. The adsorbate's atoms vibrate harmonically on a rigid slab, with imaginary modes and those under 50 cm⁻¹ raised to that, which understates the entropy of what is loosely bound.", "°C": [200, 300, 400], "rev-vdW-DF2_zero_point_change_on_adsorbing_eV": 0.0, "free_energy_of_adsorption_at_10_Pa_eV": {"rev-vdW-DF2": [0.11, 0.39, 0.67], "r²SCAN+rVV10": [0.02, 0.3, 0.57], "optB88-vdW": [0.12, 0.4, 0.67]}, "log10_rate_constant_per_s": {"rev-vdW-DF2": [5.2, 7.4, 8.9], "r²SCAN+rVV10": [4.1, 6.5, 8.2], "optB88-vdW": [5.2, 7.4, 8.9], "range": [1.1, 0.9, 0.7]}, "unbound_at_this_structure_or_too_weakly_bound_for_a_rate_in": ["RPBE"]}, "in_rev-vdW-DF2": {"bonded": "C to 1 Sc (×2); C to 1 Al and 1 Sc (×2)", "bonds_to_the_slab_Å": {"C5–Sc(s)": [2.76], "C6–Sc(s)": [2.5], "C8–Al(s)": [2.28], "C8–Sc(s)": [2.39], "C10–Al(s)": [2.16], "C10–Sc(s)": [2.56]}, "own_bonds_Å": {"C1–C5": 1.49, "C5–C6": 1.37, "C6–C8": 1.47, "C8–C10": 1.53, "C5–C12": 1.52, "C10–C12": 1.54}, "bader_charge_e": -1.28, "bader_charges_e": {"C1": 0.03, "C5": -0.1, "C6": -0.14, "C8": -0.56, "C10": -0.62, "C12": 0.03}, "work_function_eV": {"clean": 4.43, "with_it": 3.8}, "d_band_centre_of_the_bonded_atoms_when_clean_eV": 1.95, "largest_move_of_a_slab_atom_Å": 0.27, "wavenumbers_cm-1": "50 82 130 136 186 214 276 309 332 402 525 583 715 773 828 830 894 923 938 965 993 1020 1026 1117 1130 1189 1193 1247 1292 1358 1415 1426 1429 1541 2817 2900 2910 2923 2959 2962 3011 3074", "poses_and_their_eV_above_it_on_the_structures_mesh": [["C to 1 Sc (×2); C to 1 Al and 1 Sc (×2)", 0.0], ["C to 1 Sc (×2); C to 1 Al and 1 Sc (×2)", 0.02], ["C to 1 Al; C to 1 Sc (×2); C to 1 Al and 1 Sc", 0.11], ["C to 1 Al; C to 1 Sc (×2); C to 1 Al and 1 Sc", 0.16]], "structure_Å": "C1 0.00 0.00 3.41; H2 0.21 0.05 4.50; H3 -1.01 -0.42 3.28; H4 -0.01 1.04 3.04; C5 1.05 -0.82 2.74; C6 0.94 -2.14 2.38; H7 0.04 -2.74 2.52; C8 2.20 -2.69 1.85; H9 2.52 -3.63 2.32; C10 3.16 -1.50 1.87; H11 4.15 -1.82 2.25; C12 2.51 -0.41 2.74; H13 2.87 -0.45 3.79; H14 2.69 0.62 2.39; Sc(s) 1.37 -1.35 0.05; Al(s) 2.69 -3.88 -0.03; Al(s) 4.24 -1.21 0.02"}, "run_times": ["a search for a fragment's poses with the learned potential PET-MAD (78 atoms): 850 s on 16 vCPUs (AMD EPYC).", "relaxations with a learned potential, and not DFT (78 atoms): 24 s on one shared H100.", "rev-vdW-DF2 relaxation of a slab, 6 runs (64 to 78 atoms): 17 to 235 s each on 16 vCPUs (AMD EPYC).", "rev-vdW-DF2 single point on a slab, with a search for lower electronic states, 3 runs (64 to 78 atoms): 14 to 292 s each on 16 vCPUs (AMD EPYC).", "r²SCAN+rVV10 single point on a slab, with a search for lower electronic states, 2 runs (64 to 78 atoms): 59 to 141 s each on 16 vCPUs (AMD EPYC).", "optB88-vdW single point on a slab, with a search for lower electronic states, 2 runs (64 to 78 atoms): 23 to 50 s each on 16 vCPUs (AMD EPYC).", "RPBE single point on a slab, with a search for lower electronic states, 2 runs (64 to 78 atoms): 12 to 33 s each on 16 vCPUs (AMD EPYC).", "rev-vdW-DF2 force constants of an adsorbate by finite differences in the DFT code, 3 runs (78 atoms): 288 to 362 s each on 16 vCPUs (AMD EPYC)."]}